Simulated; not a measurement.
{"formula": "Sc6CrTe2", "space_group": "P-62m", "property": "relaxed structure and formation energy", "method": {"name": "r²SCAN", "program": "dft", "known_error": "On magnetic metals in our tests, it missed measured formation enthalpies by 0.08 eV per atom and volumes by 2% on average. Its competing phases and elements may have used any of our builds. Put on one zero, their energies agreed within 0.13 meV per atom in nine of ten, but about one magnetic run in fifty ended in another state."}, "notes": ["A learned potential took the relaxation's first steps, and DFT finished it. No distortion of lower symmetry was looked for, except any that an order of spins or orbitals brings, so the crystal may be unstable against one.", "The values with spin–orbit coupling rest on a further run, with no atom moved and the spins started along c. All the others leave it out.", "The hull is built from a list of measured and predicted phases of these elements, in the same method. Most of those were relaxed by a learned potential and then loosely by DFT, which in a few left the potential's cell as it was.", "In our tests the cohesive energies of 22 transition metals missed by 0.4 eV per atom on average, and a compound carries its elements' errors in proportion.", "The states at the Fermi level are averaged over about 0.1 eV.", "A label such as Sc1 counts that element's sites, in the structure's order.", "Our list of phases has no other structure of this formula, so none was compared.", "r²SCAN can give a metal moments that are too large, or that the real one lacks, and can choose the wrong order.", "r²SCAN puts the magnetic metals Cr, Fe and Co too low in energy beside many of their compounds, so this crystal's energy above the hull may be too high."], "values": {"formation_energy_eV_per_atom": -0.613, "energy_above_hull_meV_per_atom": 7, "cohesive_energy_eV_per_atom": 4.19, "band_gap_eV": 0.0, "states_at_fermi_level_per_eV_per_atom": 0.64, "unenhanced_sommerfeld_coefficient_mJ_per_K2_per_mol_of_atoms": 1.51, "density_g_per_cm3": 4.7, "volume_Å3_per_atom": 22.67, "magnetic_order": "antiferromagnetic", "kind_of_order_is_decided_in_this_method": true, "net_moment_μB_per_formula_unit": 0.0, "formation_energy_with_spin_orbit_eV_per_atom": -0.608, "band_gap_with_spin_orbit_eV": 0.0, "states_at_fermi_level_with_spin_orbit_per_eV_per_atom": 0.64, "dimensions_of_bonding": 3, "is_polar": false, "nearest_neighbours_Å": {"Sc–Cr": 2.71, "Sc–Te": 2.99}, "neighbours": {"Sc1": "1 Cr at 3.04 Å, 4 Te at 3.09 Å and 6 Sc (4 at 3.32 and 2 at 3.44 Å)", "Sc2": "2 Cr at 2.71 Å (94° apart), 2 Te at 2.99 Å and 8 Sc (2 at 3.19, 4 at 3.32 and 2 at 3.44 Å)", "Cr": "9 Sc (6 at 2.71 and 3 at 3.04 Å) [tricapped trigonal prism]", "Te": "9 Sc (3 at 2.99 and 6 at 3.09 Å)"}, "shortest_distances_of_other_pairs_Å": {"Cr–Cr": 3.97}, "lowest_mixture_of_other_formulas": [{"formula": "Sc8Te3", "space_group": "C2/m", "share_of_atoms": 0.815, "formation_energy_eV_per_atom": -0.761, "structure_is_from": "the Materials Project"}, {"formula": "Cr", "share_of_atoms": 0.111}, {"formula": "Sc", "share_of_atoms": 0.074}], "energy_above_that_mixture_meV_per_atom": 7}, "structure": {"cell": {"a": 7.7, "c": 3.974}, "sites": [["Sc", "3f", 0.3952, 0, 0], ["Sc", "3g", 0.7607, 0, 0.5], ["Cr", "1a", 0, 0, 0], ["Te", "2d", "1/3", "2/3", 0.5]], "relaxed_in": "r²SCAN", "before_relaxation": {"source": "a calculated one from the Alexandria database", "space_group": "P-62m", "cell": {"a": 7.676, "c": 3.927}, "sites": [["Sc", "3f", 0.3852, 0, 0], ["Sc", "3g", 0.7684, 0, 0.5], ["Cr", "1a", 0, 0, 0], ["Te", "2d", "1/3", "2/3", 0.5]]}}, "notes_on_the_results": {"notes": ["Through its 4 Te, Sc1 shares edges with 8 Sc, and corners with 16 Sc (Sc–Te–Sc 66 to 140°). Through its 2 Te, Sc2 shares edges with 2 Sc, and corners with 12 Sc (Sc–Te–Sc 66 to 140°). That count leaves out Cr.", "The formation energy is relative to hcp Sc (ferromagnetic in r²SCAN, unlike the real metal; the moments lower that metal by about 40 meV per Sc atom), antiferromagnetic bcc Cr and trigonal Te.", "The relaxed crystal is itself among the listed phases, one built by analogy with a form of Sc₆MnTe₂."]}, "run_times": {"relaxation_and_ground_state": ["The learned potential PET-OMat, first guess at the structure, which DFT may not use (9 atoms): 10 s on 4 vCPUs (AMD EPYC).", "r²SCAN single point, 5 runs (9 atoms): from 13 s (250 k-points, light settings) to 53 s (588 k-points, spin-polarised) on 4 vCPUs (AMD EPYC), summing to 2.4 min.", "r²SCAN single point, 4 runs (18 atoms, spin-polarised): from 18 s (5×5×5 k-mesh, light settings) to 44 s (180 k-points, light settings) on 16 vCPUs (AMD EPYC), summing to 2.1 min.", "r²SCAN relaxation, 2 runs (spin-polarised, 6 steps): 25 s (9 atoms, 250 k-points) and 43 s (18 atoms, 5×5×5 k-mesh) on 16 vCPUs (AMD EPYC).", "r²SCAN single point with band energies (18 atoms, 7×7×7 k-mesh, bands at 80 k-points, spin-polarised): 75 s on 16 vCPUs (AMD EPYC).", "r²SCAN single point with density of states (18 atoms, 4×4×4 k-mesh, 8×8×8 k-mesh for the density of states, spin-polarised): 36 s on 16 vCPUs (AMD EPYC).", "r²SCAN+SOC single point with density of states (18 atoms, 4×4×4 k-mesh, 8×8×8 k-mesh for the density of states): 82 s on 16 vCPUs (AMD EPYC).", "Together these used 1.9 vCPU-hours."]}}